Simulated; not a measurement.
{"formula": "Cu2MgSnTe4", "space_group": "I-42m", "property": "point defect", "of": {"defect": "Cu on Mg's site"}, "method": {"name": "r²SCAN+rVV10 supercell at one k-point, searched from several starting structures in PBEsol, corrected for its size, and set against HSE06's band edges", "program": "VASP 6.6.1, with our DFT code for the band edges and the permittivity, and pydefect 0.10.1 for the correction", "known_error": "This sort of defect wasn't checked systematically, but donors' levels deeper than 0.1 eV were 0.4 eV from measured ones on average, and anion vacancies' 0.6 eV; formation energies were 0.5 eV off for Schottky and Frenkel pairs, nearly all in halides, and a like calculation of neutral oxygen vacancies was 0.8 eV off."}, "notes": ["Where Cu has a partly filled d or f shell, its levels are less sure, since r²SCAN misplaces such a shell.", "The remaining notes are on the crystal's structure and ground state.", "The ground state's two gaps alone don't show whether spin–orbit coupling has inverted the bands.", "r²SCAN+rVV10 puts Cu's and Ag's filled d levels too high, so such a compound's gap is typically 0.6 to 1.1 eV too narrow, and can close.", "With spin–orbit coupling a gap in r²SCAN+rVV10 is usually too narrow, unless the bands are inverted, so it needn't be nearer the real one than the gap without."], "caution": "Some of these results are doubtful; see the notes after them.", "structure": {"cell": {"a": 6.197, "c": 12.299}, "sites": [["Cu", "4d", 0, 0.5, 0.25], ["Mg", "2a", 0, 0, 0], ["Sn", "2b", 0, 0, 0.5], ["Te", "8i", 0.2497, 0.2497, 0.1405]], "relaxed_in": "r²SCAN+rVV10", "starting_structure": "a calculated one from the Open Quantum Materials Database"}, "values": {"host_band_gap_eV": 0.93, "stable_charges": [0, -1], "transition_levels": [{"charges": "0/-1", "above_valence_band_eV": 0.12, "below_conduction_band_eV": 0.82, "kind": "probably a shallow acceptor"}], "formation_energy_with_fermi_level_at_valence_band_top_eV": {"0": 0.34, "-1": 0.46}, "formation_energy_with_fermi_level_in_mid_gap_eV": -0.01, "growth_for_these_energies": {"favours_the_defect": "most", "chemical_potentials_from_elements_at_0_K_eV": {"Cu": 0.0, "Mg": -1.84}, "in_equilibrium_with": ["the phases into which the crystal would decompose, in its place", "solid MgTe from the Materials Project", "solid SnTe from the Materials Project", "solid Cu₅Sn₂Te₇ from the Materials Project"]}, "unpaired_electrons": {"0": 1, "-1": 0}}, "ground_state": {"method": "r²SCAN+rVV10", "program": "our DFT code", "energy_above_hull_meV_per_atom": 28, "magnetic_order": "none"}, "notes_on_the_results": {"notes": ["Charges from +1 to −3 were calculated, in a supercell of 48 atoms whose images lie 11.6 Å apart. There, at one mean-value k-point, away from Γ, VASP relaxed 15 defect structures with PBEsol, and then, with r²SCAN+rVV10, the best at each charge that the defect held. A relaxation stops, often at its first step in the second functional, once it is predicted to gain under 4 meV more in the first or 8 meV in the second, and that gain is counted. One that runs out of steps may have up to 50 meV left. The size correction (after Kumagai and Oba) uses a static permittivity of 11.1 to 12.1 by axis, from our DFT code's perturbation theory with r²SCAN. That functional gives this crystal a direct gap of only 0.41 eV, so the permittivity is a rough one, from a coarse k-mesh that avoids the points of high symmetry.", "Aligned by the mean electrostatic potential, HSE06's valence-band top lies 0.43 eV below r²SCAN+rVV10's, and its conduction-band bottom 0.10 eV above r²SCAN+rVV10's, whose gap is 0.40 eV with the supercell's settings. These values leave out spin–orbit coupling, which narrows the ground state's gap by 0.16 eV. Unless it is said below, a deep level stays put while those edges move, so its depth changes by that edge's shift.", "At a charge of 0 the hole has a wide orbital made of the band's own states, so that hole's energy is counted from the valence-band top, and moves with it from r²SCAN to HSE06.", "At a charge of −1, it has 4 Te at 2.60 Å, where Mg had 4 Te at 2.79 Å. At a charge of 0, with one unpaired electron, it has 4 Te at 2.60 Å, where Mg had 4 Te at 2.79 Å.", "These energies put the crystal 28 meV per atom above its competing phases of other formulas, which is within the functional's error, so it is taken as level with them, which narrows the chemical potentials' range or fixes them.", "With the Fermi level less than 0.48 eV below the conduction-band bottom its energy is below zero, so it would form until it had pushed the Fermi level back.", "The level (0/−1) is probably shallow, since nearly all of its depth is the correction for the cell's size. Only the nearest neighbours are listed, so longer bonds may be left out."]}, "run_times": {"this_property": ["Our DFT code, r²SCAN single point, 2 runs (8 atoms): 11 s (144 k-points) and 16 s (36 k-points) on 4 vCPUs (AMD EPYC).", "Our DFT code, r²SCAN single point with band energies, 3 runs (8 atoms): from 10 s (75 k-points, bands at 4 k-points) to 23 s (5×5×5 k-mesh, bands at 61 k-points) on 4 vCPUs (AMD EPYC), summing to 47 s.", "Our DFT code, HSE06 single point with band energies (8 atoms, 75 k-points, bands at 2 k-points): 76 s on 16 vCPUs (AMD EPYC).", "Our DFT code, HSE06 single point (8 atoms, 75 k-points): 31 s on 16 vCPUs (AMD EPYC).", "Our DFT code, r²SCAN DFPT permittivity and Born charges with their ground state (8 atoms, 32 k-points): 6.8 min on 4 vCPUs (AMD EPYC).", "Our DFT code, r²SCAN DFPT Γ-point phonons with their ground state (8 atoms, 32 k-points): 30 min on 4 vCPUs (AMD EPYC).", "pydefect, finite-size charge corrections, 14 runs: 2 to 3 s each on 4 vCPUs, summing to 39 s.", "Its runs, timed or not, include those on the perfect crystal, and any on an element, but not those behind its hull of competing phases."]}}